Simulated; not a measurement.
{"material": "amorphous As₂₉Ge₂₈Se₄₃", "nominal_atomic_percent": {"As": 29.0, "Ge": 28.0, "Se": 43.0}, "how_its_cells_were_made": "A learned potential (a NEP) cooled 6 melts of about 100 atoms (starting temperature 1200 K) at 0.7 K/ps, under 0.3 GPa, and another, PET-MAD, annealed them. VASP, in r²SCAN+rVV10 without spin, then relaxed each glass's atoms and volume at 0 K. The melts were cooled under a load, which was chosen to bring six trial glasses near their measured densities. So fast a quench leaves more disorder than a real glass has, and the composition may really crystallise or unmix.", "cell": "Number 6 of 6. One cell's values scatter about the glass's.", "atoms_in_the_cell": {"As": 30, "Ge": 29, "Se": 44}, "structure": {"method": "A learned potential's quench, last relaxed in r²SCAN+rVV10 by our DFT code.", "cubic_cell_side_angstrom": 14.157, "positions_angstrom": {"As": [[7.3, 14.1, 7.72], [0.32, 11.94, 13.5], [5.73, 0.53, 5.88], [1.3, 3.12, 12.09], [1.68, 5.52, 11.9], [7.95, 12.16, 3.56], [4.46, 2.49, 6.66], [6.2, 7.59, 2.47], [10.09, 12.2, 2.24], [1.73, 4.63, 1.72], [13.75, 11.93, 1.75], [5.8, 12.17, 7.87], [3.92, 13.58, 7.23], [13.12, 2.47, 3.66], [12.6, 6.28, 0.53], [12.61, 6.09, 3.05], [1.83, 6.49, 0.06], [3.99, 1.38, 8.81], [3.58, 3.1, 1.07], [6.42, 11.49, 1.65], [12.62, 0.09, 4.07], [8.03, 7.88, 4.01], [1.1, 8.08, 5.12], [13.08, 9.54, 1.59], [5.82, 14.11, 11.41], [6.38, 1.38, 9.48], [10.65, 9.76, 2.34], [8.09, 13.27, 12.12], [0.26, 0.97, 1.04], [13.11, 1.63, 7.75]], "Ge": [[13.09, 8.5, 3.88], [9.18, 11.72, 14.09], [9.63, 1.06, 12.01], [13.35, 5.44, 9.97], [7.49, 10.07, 4.93], [10.73, 3.03, 3.74], [0.51, 6.12, 6.46], [1.93, 11.69, 2.52], [1.1, 10.97, 10.78], [13.66, 3.21, 5.94], [4.13, 8.79, 10.18], [10.85, 7.16, 11.75], [12.17, 9.65, 9.61], [2.46, 1.14, 2.15], [0.65, 13.82, 5.13], [10.02, 7.03, 8.72], [4.13, 5.58, 11.99], [12.32, 12.6, 12.54], [10.61, 13.35, 9.34], [1.56, 8.89, 7.47], [4.81, 6.22, 6.38], [0.34, 3.28, 0.22], [7.19, 7.29, 6.3], [11.53, 0.6, 6.2], [5.42, 4.15, 2.42], [6.78, 3.08, 13.56], [5.05, 9.75, 2.78], [7.61, 1.08, 2.76], [5.08, 12.13, 10.2]], "Se": [[5.97, 4.23, 7.23], [0.14, 10.55, 8.37], [7.65, 9.94, 0.26], [7.89, 9.45, 7.21], [10.36, 5.42, 3.51], [11.36, 0.38, 13.54], [10.76, 5.24, 10.24], [5.13, 6.64, 10.11], [5.07, 3.39, 11.88], [1.56, 11.62, 4.88], [10.08, 1.46, 9.73], [2.86, 9.59, 1.88], [10.78, 12.65, 7.09], [1.68, 4.16, 5.86], [5.09, 10.48, 4.99], [1.45, 6.78, 8.53], [13.06, 7.9, 11.42], [11.23, 9.77, 4.71], [10.94, 10.66, 12.91], [9.78, 2.2, 5.82], [4.21, 6.86, 13.99], [1.19, 0.01, 13.2], [0.69, 0.02, 7.48], [3.59, 13.22, 1.72], [13.3, 3.2, 11.06], [10.33, 6.89, 14.04], [12.2, 3.92, 0.34], [3.84, 9.56, 7.91], [4.59, 6.15, 3.64], [2.15, 8.87, 11.42], [6.43, 1.04, 0.54], [7.01, 4.96, 0.78], [11.82, 8.15, 7.7], [8.85, 12.01, 10.24], [12.79, 13.0, 10.24], [5.76, 10.13, 11.27], [9.77, 1.93, 1.91], [9.18, 8.36, 10.55], [6.77, 3.1, 3.99], [2.78, 12.7, 10.41], [12.48, 5.18, 6.63], [8.93, 3.23, 12.52], [2.29, 1.28, 4.49], [8.7, 5.7, 7.37]]}}, "density": {"method": "The volume that VASP's r²SCAN+rVV10 gave after the learned potential's quench.", "known_error": "It was about 4% under the measured density in 32 chalcogenide glasses and films.", "g_per_cm3": 4.58}, "thermal_conductivity": {"method": "Calculated by the harmonic theory of Allen and Feldman, in r²SCAN+rVV10 without spin, by our plane-wave PAW DFT code. That relaxed the cell's atoms again at its volume, to 0.003 eV/Å, and found its force constants by perturbation theory, at 300 eV and Γ. They were interpolated to 4×4×4 wavevectors, with the long-ranged forces of the Born charges. A mode's diffusivity sums its couplings to the others by the heat flux, and we gave that sum's delta function a Gaussian's standard deviation of 0.44 meV, which is four spacings of the lower half of the modes. The modes have Bose–Einstein statistics, and the structure is frozen at every temperature. Anharmonicity, the long free paths of sound waves, any electrons' heat and a film's interfaces are left out.", "known_error": "It usually reads low, and it failed its check on changes. For about 35 chalcogenide glasses and films at room temperature, it gave a median of about 0.75 of the measured value, and 0.6 to 1.15 for eight in ten. Most bulk selenides read about 0.7, as did Ge₂Sb₂Te₅, the best-measured film, while one laboratory's films and two Te-rich glasses mostly read high. It followed the changes among bulk Ge–Ga–Se glasses, but among like tellurides it did worse than assuming none. Other temperatures are unchecked, and many such glasses soften or crystallise below 600 K.", "at_300_k_w_per_m_k": 0.164, "along_x_y_and_z_at_300_k_w_per_m_k": [0.158, 0.17, 0.165], "by_temperature_w_per_m_k": {"100 K": 0.145, "150 K": 0.156, "200 K": 0.16, "250 K": 0.163, "300 K": 0.164, "400 K": 0.166, "500 K": 0.166, "600 K": 0.167}}, "dielectric_response": {"method": "Perturbation theory in r²SCAN+rVV10 by our DFT code, on one shifted k-point, with the ions' part from the harmonic modes at Γ. One soft mode can dominate that part in a cell.", "known_error": "These weren't checked against measurements, and defect levels in a quenched cell's gap can inflate them. In 99 chalcogenide cells the electronic constant was a median 6% above that of a method in VASP, and the static one 9%. In this cell, the program warned that the k-points may be too few for this response.", "electronic_dielectric_constant": 10.0, "static_dielectric_constant": 13.5, "mean_born_charges_e": {"As": 0.05, "Ge": 2.22, "Se": -1.5}}, "run_times": ["r²SCAN+rVV10 relaxation, perturbation theory with a field and Allen–Feldman sums in our DFT code (103 atoms): 1,190 s on 16 vCPUs (AMD EPYC)."]}